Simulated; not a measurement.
{"formula": "AgCuGa2Se4", "space_group": "I-4", "property": "point defect", "of": {"defect": "Sr on Ag's site"}, "method": {"name": "HSE06 supercell at one k-point, with the atoms held where r²SCAN left them after a search in PBEsol, and corrected for its size", "program": "VASP 6.6.1, with our DFT code for the band gap and the permittivities, and pydefect 0.10.1 for the correction"}, "notes": ["Charges from +1 to −1 were calculated, in a supercell of 48 atoms whose images lie 10.7 Å apart. There, at one mean-value k-point, away from Γ, VASP relaxed eleven defect structures with PBEsol, and then, with r²SCAN, the best at each charge that the defect held. A relaxation stops, often at its first step in the second functional, once it is predicted to gain under 4 meV more in the first or 8 meV in the second, and that gain is counted. One that runs out of steps may have up to 50 meV left. The size correction (after Kumagai and Oba) uses a static permittivity of 11.4 to 11.9 by axis.", "Only the nearest neighbours are listed, so longer bonds may be left out.", "A shallow level's depth isn't the hybrid's own, since the model takes its mass and permittivity from the study in r²SCAN.", "The remaining notes are on the crystal's structure and ground state.", "r²SCAN puts Cu's and Ag's filled d levels too high, so such a compound's gap is typically 0.6 to 1.1 eV too narrow, and can close."], "caution": "Some of these results are doubtful; see the notes after them.", "structure": {"cell": {"a": 5.785, "c": 11.144}, "sites": [["Ag", "2a", 0, 0, 0], ["Cu", "2c", 0, 0.5, 0.25], ["Ga", "2b", 0, 0, 0.5], ["Ga", "2d", 0, 0.5, 0.75], ["Se", "8g", 0.2352, 0.2361, 0.3682]], "relaxed_in": "r²SCAN", "starting_structure": "a calculated one from the Materials Project"}, "values": {"host_band_gap_eV": 1.31, "stable_charges": [1, 0], "transition_levels": [{"charges": "+1/0", "above_valence_band_eV": 1.3, "below_conduction_band_eV": 0.01, "kind": "shallow donor"}]}, "ground_state": {"method": "r²SCAN", "program": "our DFT code", "energy_above_hull_meV_per_atom": 11, "magnetic_order": "none"}, "notes_on_the_results": {"notes": ["VASP then ran HSE06 on two of the defect's structures and on the perfect cell, with the atoms held. Those are the states that were stable in r²SCAN or might become so, and the hybrid hasn't tested any other charge. The valence-band top is the perfect cell's highest level, moved by r²SCAN's step from its k-point to the true top, and the gap of 1.3 eV is HSE06's by our DFT code.", "As the Fermi level rises through the gap, the defect's charge goes from +1 to 0. (+1/0) is shallow: no deeper state of its electron was found, and a hydrogen-like model with a calculated band mass of 0.11 free-electron masses binds it by roughly 0.011 eV. No negative state was found to be stable in the gap.", "Counting from the valence-band top, the study from r²SCAN's energies, in the same gap, has (+1/0) shallow, about 0.011 eV from the conduction-band bottom by a hydrogen-like model.", "At a charge of +1, it has 4 Se at 2.88 to 2.93 Å, where Ag had 4 Se at 2.61 Å, and lies 0.3 Å off the site.", "In HSE06 some of the charge is in a band at a charge of 0, so that state is left out.", "At a charge of −1 the extra electrons spread widely from each of the search's usual starting structures that settled in PBEsol, whose conduction band lies too low. So three distorted starting structures were relaxed again at a k-point where that band lies 0.44 eV higher. The lowest structure that kept those electrons localised was relaxed in r²SCAN at the usual k-point, and kept them there too.", "These further numbers aren't settled. A state at a charge of 0 isn't counted, since some of the charge is in a band. If it is counted, then by HSE06's own states, at +1 and 0, (+1/0) lies 0.77 eV inside the conduction band. The energy of so spread an electron depends on the cell. At its one k-point, the perfect crystal's lowest empty level lies 1.04 eV above the conduction-band bottom, and the electron gains up to 0.12 eV by exchange with itself."], "on_the_method": {"known_error": "Twenty donors' levels were 0.13 eV from measured ones on average, but the eight deeper than 0.1 eV were 0.3 off and the worst 1.2."}}, "run_times": {"this_property": ["Our DFT code, r²SCAN single point (8 atoms, 4×4×4 k-mesh): 13 s on 4 vCPUs (Intel Xeon).", "Our DFT code, HSE06 single point with band energies (8 atoms, 75 k-points, bands at 1 k-point): 63 s on 16 vCPUs (Intel Xeon).", "Our DFT code, r²SCAN single point with band energies (8 atoms, 5×5×5 k-mesh, bands at 4 k-points): 13 s on 4 vCPUs (Intel Xeon).", "Our DFT code, r²SCAN DFPT Γ-point phonons, permittivity and Born charges with their ground state (8 atoms, 200 k-points, further k-points of its own for the field's response): 2.5 min on 16 vCPUs (AMD EPYC).", "pydefect, finite-size charge corrections, 15 runs: 1 to 3 s each on 4 vCPUs, summing to 33 s.", "Its runs, timed or not, include those on the perfect crystal, and the semilocal search for the defect's structures."]}}